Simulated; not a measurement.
{"formula": "CoWO3F2", "space_group": "Cmcm", "property": "orbital make-up of the electronic states", "method": {"name": "r²SCAN+U (U = 2.3 eV on Co and 3 eV on W), with Löwdin's projections of the states", "program": "our DFT code", "known_error": "In our tests on eleven compounds of Cr to Ni, VASP's U, which acts on other orbitals than our DFT code's, gave the d states 1 to 9 points more of the valence edge, in one made the lowest empty state another band's, and moved the d states' centre up by up to 0.4 eV and the anion's p down by up to 0.6 in the five where those were compared, while another choice of orbitals often changes a share by 10 to 60% of itself."}, "notes": ["Our DFT code projects the states on free atoms' orbitals, made orthogonal by Löwdin's method, and our own script averages over energy, so counts and shares are approximate.", "A shell's centre is the mean energy of the middle 80% of its filled states, over all its element's atoms, and its marks are the means around their 10% and 90% points. Its count includes its share of the bonds, so a formally empty shell has one too.", "What a shell has below the lowest energy that is counted, as in the 2s bands of N, O and F, is left out, so its count can be short.", "Energies are from the valence-band top, and states are counted down to −12 eV. A shell may have gaps between its marks, so its centre is a mean and needn't be a level. Weight in a distant band can pull a mark far out, and the centre too.", "The U lowers the filled states of the shell that it acts on and raises the empty ones, so these figures depend on its size.", "The shares of the highest filled and the lowest empty state are means over any states that are degenerate with them. Those within 0.3 eV can differ, since a flatter band nearby can outweigh that state.", "The rest of the states lies in shells that aren't named, such as most elements' outer s, or in no orbital, as between the atoms. Most metals' empty p shells aren't projected on, so their neighbours' counts and shares take in part of that weight.", "These states are calculated without spin–orbit coupling, which would split W 5d.", "The remaining notes are on the crystal's structure and ground state.", "In our tests on oxides, the gap in r²SCAN with a U missed measured ones by 0.5 eV on average, and was about as often too wide as too narrow.", "r²SCAN+U can choose the wrong magnetic order, or give one to a crystal that really has none."], "caution": "The crystal's structure or ground state is in some doubt; see the notes after the results.", "values": {"filled_shells": {"Co 3d": {"electrons_per_atom": 7.1, "centre_eV": -2.44, "lower_mark_eV": -5.2, "upper_mark_eV": -0.3}, "W 5d": {"electrons_per_atom": 3.0, "centre_eV": -4.78, "lower_mark_eV": -6.5, "upper_mark_eV": -2.5}, "O 2p": {"electrons_per_atom": 4.8, "centre_eV": -3.14, "lower_mark_eV": -6.0, "upper_mark_eV": -1.2}, "F 2p": {"electrons_per_atom": 5.7, "centre_eV": -3.79, "lower_mark_eV": -5.8, "upper_mark_eV": -2.0}}, "shares_within_0.3_eV_of_the_valence_band_top_percent": {"Co 3d": 72, "O 2p": 22, "W 5d": 4, "F 2p": 2, "the rest": 1}, "shares_within_0.3_eV_of_the_conduction_band_bottom_percent": {"Co 3d": 49, "W 5d": 34, "O 2p": 13, "F 2p": 2, "the rest": 3}, "shares_of_the_highest_filled_state_percent": {"Co 3d": 69, "O 2p": 26, "F 2p": 2, "W 5d": 2, "the rest": 1}, "shares_of_the_lowest_empty_state_percent": {"W 5d": 69, "O 2p": 28, "F 2p": 1, "the rest": 2}}, "structure": {"cell": {"a": 3.625, "b": 10.15, "c": 9.647}, "sites": [["Co", "4a", 0, 0, 0], ["W", "4c", 0, 0.2707, 0.25], ["O", "4c", 0, 0.8199, 0.25], ["O", "8f", 0, 0.1605, 0.1105], ["F", "8f", 0, 0.4319, 0.1072]], "relaxed_in": "r²SCAN+U (U = 2.3 eV on Co and 3 eV on W)", "starting_structure": "a calculated one from the Open Quantum Materials Database"}, "ground_state": {"method": "r²SCAN+U", "program": "our DFT code", "energy_above_hull_meV_per_atom": 17, "magnetic_order": "antiferromagnetic"}, "notes_on_the_results": {"notes": ["The remaining notes are on the crystal's structure and ground state.", "The crystal's relaxation began in space group P2_1/m with 14 atoms in the primitive cell, and ended within 0.03 Å of the higher symmetry of space group Cmcm.", "The electrons with a U may settle in several states, and this is the lowest that a search found in this cell."]}, "run_times": {"this_property": ["Our DFT code, r²SCAN+U single point with density of states (28 atoms, 60 k-points, 528-point k-mesh for the density of states, spin-polarised): 1.9 min on 16 vCPUs (AMD EPYC)."]}}